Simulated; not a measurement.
{"formula": "Sc2MgZn3", "space_group": "P4/mmm", "property": "optical response and colour of a metal", "method": {"name": "r²SCAN", "program": "dft", "known_error": "In our tests on 21 metals, its reflectance near 633 nm missed the measured one by 4 percentage points in the median, but by 19 to 28 in copper, TiN and AuAl₂, and in an earlier test by 38 in VN."}, "notes": ["The spectrum is that of independent particles, without local fields or spin–orbit coupling. The free electrons' damping isn't calculated, but taken as 0.1 eV. The transitions between bands are smeared by 0.1 eV, and their lifetimes, which would smooth peaks and dips, are left out.", "A reflectance is a flat surface's at normal incidence, and the colour is that of its mirror reflection in daylight. They and ε are means over polarisations. The film is free-standing and has that mean ε, and the sunlight is AM1.5G. The sphere is far smaller than the wavelength, and a value for a range is a mean over photon energy.", "The lowest plasmon is taken as the first energy at which ε₁ rises through zero with an ε₂ under 2, or under 5 if that zero is sharp. The strongest peak of energy loss can lie far higher. Over 8 eV ε₁ often grazes zero, so the plasmon can be many eV wide, and another zero could have counted. Its energy hasn't been tested against measurement."], "caution": "The crystal's structure or ground state is in some doubt; see the notes after the results.", "structure": {"cell": {"a": 3.302, "c": 9.951}, "sites": [["Sc", "2g", 0, 0, 0.3329], ["Mg", "1a", 0, 0, 0], ["Zn", "1d", 0.5, 0.5, 0.5], ["Zn", "2h", 0.5, 0.5, 0.1664]], "relaxed_in": "r²SCAN", "starting_structure": "a calculated one from the Alexandria database"}, "values": {"unscreened_plasma_energy_of_free_electrons_eV": 4.36, "least_unscreened_plasma_energy_over_polarisations_eV": 4.28, "polarisation_of_plasmon_and_onset": "none, as they are those of the mean ε", "lowest_plasmon_eV": 13.24, "interband_onset_eV": null, "reflectance_percent": {"450 nm": 52, "550 nm": 57, "633 nm": 59, "650 nm": 59}, "permittivity_at_633_nm": {"ε1": -5.1, "ε2": 19}, "interband_ε2": {"0.5 eV": 33, "0.75 eV": 44, "1 eV": 37, "1.25 eV": 35, "1.5 eV": 31, "2 eV": 19, "3 eV": 12, "5 eV": 6.5}, "plasmonic_quality_−ε1/ε2_at_633_nm": 0.27, "colour_CIELAB": {"L*": 80, "a*": 1, "b*": 4, "C*": 4}, "sunlight_absorbed_by_an_opaque_piece_percent": 39, "daylight_through_a_10_nm_film_percent": 25, "width_of_hyperbolic_range_eV": 0.0, "absorption_of_a_small_sphere_in_water_um2_per_um3": {"400 to 700 nm": 18, "700 to 1350 nm": 4.5}, "mean_interband_ε2_from_800_to_2500_nm": 39}, "ground_state": {"method": "r²SCAN", "program": "dft", "energy_above_hull_meV_per_atom": 50, "magnetic_order": "none"}, "notes_on_the_results": {"notes": ["The free electrons' plasma energy is 4.36 eV (4.4 across c and 4.3 along c). The mean ε₁ first rises through zero at 0.51 eV, but with an ε₂ of 51 that is too damped to count as a plasmon. The lowest zero that is sharp, or has little loss, is the plasmon at 13.24 eV.", "Up to 8 eV, the mean ε₂ of the transitions between bands has a local peak of 62 at 0.6 eV. It is already over 1 at 0.3 eV, the lowest energy that is looked at, so no onset is given. A clear window, in which it stays under 1 just above the plasmon, is looked for only where the plasmon lies under 5 eV.", "At 633 nm, depending on the polarisation, it reflects 56% across c and 64% along c, a contrast of 7 points by the unrounded values.", "The absorption of a small sphere of it in water has no strong, clear peak between 0.5 and 5 eV, but rises to 83 μm² per μm³ by 5 eV. The sphere's plasmon needs ε₁ near −3.5 and a small ε₂.", "From 0.82 eV to 1.29 eV, ε₁ is negative for one polarisation and positive for another, and that is the widest of several such stretches. But to count as hyperbolic it has to be larger in size than ε₂ in both, and no such range is 0.05 eV wide. Within that stretch it comes nearest at 0.88 eV, where ε is −11 + 43i across c and 8.2 + 27i along c.", "The remaining notes are on the crystal's structure and ground state.", "Another structure of this formula, one from Alexandria in space group P-3m1, lies 44 meV per atom below the crystal."]}, "run_times": {"this_property": ["r²SCAN single point with independent-particle optics (6 atoms, 486 k-points, 79 bands, k·p interpolation between the k-points): 54 s on 4 vCPUs (Intel Xeon)."]}}